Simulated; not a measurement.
{"formula": "Fr2KV3F12", "space_group": "R-3", "property": "orbital make-up of the electronic states", "method": {"name": "r²SCAN+U (U = 1 eV on V), with Löwdin's projections of the states", "program": "our DFT code", "known_error": "In our tests on eleven compounds of Cr to Ni, VASP's U, which acts on other orbitals than our DFT code's, gave the d states 1 to 9 points more of the valence edge, in one made the lowest empty state another band's, and moved the d states' centre up by up to 0.4 eV and the anion's p down by up to 0.6 in the five where those were compared, while another choice of orbitals often changes a share by 10 to 60% of itself."}, "notes": ["Our DFT code projects the states on free atoms' orbitals, made orthogonal by Löwdin's method, and our own script averages over energy, so counts and shares are approximate.", "A shell's centre is the mean energy of the middle 80% of its filled states, over all its element's atoms, and its marks are the means around their 10% and 90% points. Its count includes its share of the bonds, so a formally empty shell has one too.", "What a shell has below the lowest energy that is counted, as in the 2s bands of N, O and F, is left out, so its count can be short.", "Energies are from the valence-band top, and states are counted down to −12 eV, or −17 for K 3p. A shell may have gaps between its marks, so its centre is a mean and needn't be a level. Weight in a distant band can pull a mark far out, and the centre too.", "The U lowers the filled states of the shell that it acts on and raises the empty ones, so these figures depend on its size.", "The shares of the highest filled and the lowest empty state are means over any states that are degenerate with them. Those within 0.3 eV can differ, since a flatter band nearby can outweigh that state.", "The rest of the states lies in shells that aren't named, such as most elements' outer s, or in no orbital, as between the atoms. Most metals' empty p shells aren't projected on, so their neighbours' counts and shares take in part of that weight.", "The values leave out spin–orbit coupling.", "The remaining notes are on the crystal's structure and ground state.", "Nearly all the compounds of Fr from which the hull is built are copies of like elements' compounds, so a missing competing phase is likelier than usual.", "In our tests on five chlorides and bromides, the gap in r²SCAN with a U was up to 1.5 eV too narrow. We have tested no fluoride, whose gap may be several eV too narrow.", "r²SCAN+U can choose the wrong magnetic order, or give one to a crystal that really has none.", "With a U, an order of the d orbitals can distort a crystal far more than it really does."], "caution": "The crystal's structure or ground state is in some doubt; see the notes after the results.", "values": {"filled_shells": {"K 3p": {"electrons_per_atom": 6.0, "centre_eV": -12.16, "lower_mark_eV": -12.2, "upper_mark_eV": -12.1}, "V 3d": {"electrons_per_atom": 2.9, "centre_eV": -2.41, "lower_mark_eV": -6.4, "upper_mark_eV": 0.0}, "F 2p": {"electrons_per_atom": 5.6, "centre_eV": -4.73, "lower_mark_eV": -6.5, "upper_mark_eV": -3.6}}, "shares_within_0.3_eV_of_the_valence_band_top_percent": {"V 3d": 79, "F 2p": 19, "the rest": 2}, "shares_within_0.3_eV_of_the_conduction_band_bottom_percent": {"V 3d": 86, "F 2p": 13, "the rest": 2}, "shares_of_the_highest_filled_state_percent": {"V 3d": 78, "F 2p": 20, "the rest": 2}, "shares_of_the_lowest_empty_state_percent": {"V 3d": 85, "F 2p": 13, "the rest": 2}, "other_spins_edge_below_the_valence_band_top_eV": 3.39, "other_spins_edge_above_the_conduction_band_bottom_eV": 1.22, "top_and_bottom_have_opposite_spins": false}, "structure": {"cell": {"a": 7.539, "c": 18.967}, "sites": [["Fr", "6c", 0, 0, 0.3852], ["K", "3a", 0, 0, 0], ["V", "9d", 0.5, 0, 0.5], ["F", "18f", 0.02, 0.5084, 0.401], ["F", "18f", 0.0789, 0.5443, 0.8266]], "relaxed_in": "r²SCAN+U (U = 1 eV on V)", "starting_structure": "a guess, made by putting other elements into another crystal's structure, with its cell estimated from like compounds, by learned potentials and a fit to DFT's volumes"}, "ground_state": {"method": "r²SCAN+U", "program": "our DFT code", "energy_above_hull_meV_per_atom": 0, "magnetic_order": "ferromagnetic", "kind_of_order_is_decided_in_this_method": false}, "notes_on_the_results": {"notes": ["The highest energy at which K 3p holds most of the states is −12.12 eV, and the next band begins 4.75 eV above that.", "The remaining notes are on the crystal's structure and ground state.", "The crystal's structure is within 0.1 Å of space group R-3m.", "The crystal's relaxation began in space group R-3m with 18 atoms in the primitive cell, and didn't keep that symmetry.", "The magnetic order is undecided, since the lowest states are too close to rank with confidence.", "The electrons with a U may settle in several states, and this is the lowest that a search found in this cell."]}, "run_times": {"this_property": ["Our DFT code, r²SCAN+U single point with density of states (18 atoms, 4×4×4 k-mesh, 9×9×9 k-mesh for the density of states, spin-polarised): 75 s on 16 vCPUs (Intel Xeon)."]}}